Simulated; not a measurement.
{"formula": "Pd5Cu2Si", "space_group": "Pbam", "property": "optical response and colour of a metal", "method": {"name": "r²SCAN", "program": "dft", "known_error": "In our tests on 21 metals, its reflectance near 633 nm missed the measured one by 4 percentage points in the median, but by 19 to 28 in copper, TiN and AuAl₂, and in an earlier test by 38 in VN."}, "notes": ["The spectrum is that of independent particles, without local fields or spin–orbit coupling. The free electrons' damping isn't calculated, but taken as 0.1 eV. The transitions between bands are smeared by 0.1 eV, and their lifetimes, which would smooth peaks and dips, are left out.", "A reflectance is a flat surface's at normal incidence, and the colour is that of its mirror reflection in daylight. They and ε are means over polarisations. The film is free-standing and has that mean ε, and the sunlight is AM1.5G. The sphere is far smaller than the wavelength, and a value for a range is a mean over photon energy.", "r²SCAN puts the filled d bands of Cu too high, so any transitions from them begin too low, in a true metal by some tenths of an eV.", "The lowest plasmon is taken as the first energy at which ε₁ rises through zero with an ε₂ under 2, or under 5 if that zero is sharp."], "values": {"unscreened_plasma_energy_of_free_electrons_eV": 4.0, "least_unscreened_plasma_energy_over_polarisations_eV": 3.62, "polarisation_of_plasmon_and_onset": "along a", "lowest_plasmon_eV": null, "interband_onset_eV": null, "reflectance_percent": {"450 nm": 54, "550 nm": 58, "633 nm": 62, "650 nm": 62}, "permittivity_at_633_nm": {"ε1": -7.6, "ε2": 18}, "interband_ε2": {"0.5 eV": 75, "0.75 eV": 62, "1 eV": 46, "1.25 eV": 36, "1.5 eV": 26, "2 eV": 17, "3 eV": 10, "5 eV": 5.6}, "plasmonic_quality_−ε1/ε2_at_633_nm": 0.43, "colour_CIELAB": {"L*": 81, "a*": 1, "b*": 4, "C*": 5}, "sunlight_absorbed_by_an_opaque_piece_percent": 36, "daylight_through_a_10_nm_film_percent": 27, "width_of_hyperbolic_range_eV": 0.0, "absorption_of_a_small_sphere_in_water_um2_per_um3": {"400 to 700 nm": 19, "700 to 1350 nm": 4.4}, "mean_interband_ε2_from_800_to_2500_nm": 47}, "structure": {"cell": {"a": 5.284, "b": 10.125, "c": 4.093}, "sites": [["Pd", "2a", 0, 0, 0], ["Pd", "4g", 0.1066, 0.2719, 0], ["Pd", "4h", 0.1705, 0.6049, 0.5], ["Cu", "4h", 0.1545, 0.8617, 0.5], ["Si", "2c", 0, 0.5, 0]], "relaxed_in": "r²SCAN", "starting_structure": "a calculated one from the Alexandria database"}, "ground_state": {"method": "r²SCAN", "program": "dft", "energy_above_hull_meV_per_atom": 6, "magnetic_order": "none"}, "notes_on_the_results": {"notes": ["The free electrons' plasma energy is 4.00 eV (4.4 along a, 3.6 along b and 4.0 along c). The plasmon is given for light polarised along a, where the crystal conducts best. That polarisation's ε₁ first rises through zero at 5.59 eV, but with an ε₂ of 5.1 that is too damped to count as a plasmon. That polarisation has no plasmon up to 24 eV.", "For light polarised along a, the ε₂ of the transitions between bands is already over 1 at 0.3 eV, the lowest energy that is looked at, so no onset is given.", "At 633 nm, depending on the polarisation, it reflects 60% along a, 63% along b and 62% along c, a contrast of 2 points by the unrounded values.", "The absorption of a small sphere of it in water has no strong, clear peak between 0.5 and 5 eV, but rises to 73 μm² per μm³ by 5 eV. The sphere's plasmon needs ε₁ near −3.5 and a small ε₂.", "From 5.47 eV to 6.25 eV, ε₁ is negative for one polarisation and positive for another, and that is the widest of several such stretches. But to count as hyperbolic it has to be larger in size than ε₂ in both, and no such range is 0.05 eV wide. Within that stretch it comes nearest at 5.72 eV, where ε is 0.14 + 4.9i along a, −0.23 + 5.1i along b and 0.26 + 4.9i along c."]}, "run_times": {"this_property": ["r²SCAN single point with independent-particle optics (16 atoms, 288 k-points, 144-point k-mesh for the optics, 253 bands, k·p interpolation between the k-points): 5.9 min on 4 vCPUs (Intel Xeon)."]}}